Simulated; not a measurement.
{"formula": "Na3BiCl6", "space_group": "R-3", "property": "orbital make-up of the electronic states", "method": {"name": "r²SCAN+rVV10, with Löwdin's projections of the states", "program": "our DFT code", "known_error": "In our tests on 61 crystals, our DFT code and VASP agreed within 0.05 eV on a centre and 1 point on a share nine times in ten, but another choice of orbitals often changes a share by 10 to 60% of itself, and typically moves a centre by 0.1 eV, or by 0.3 for an early metal's d and 0.7 for a metal's p."}, "notes": ["Our DFT code projects the states on free atoms' orbitals, made orthogonal by Löwdin's method, and our own script averages over energy, so counts and shares are approximate.", "A shell's centre is the mean energy of the middle 80% of its filled states, over all its element's atoms, and its marks are the means around their 10% and 90% points. Its count includes its share of the bonds, so a formally empty shell has one too.", "Energies are from the valence-band top, and states are counted down to −17 eV. A shell may have gaps between its marks, so its centre is a mean and needn't be a level. Weight in a distant band can pull a mark far out, and the centre too.", "The shares of the highest filled and the lowest empty state are means over any states that are degenerate with them. Those within 0.3 eV can differ, since a flatter band nearby can outweigh that state.", "The rest of the states lies in shells that aren't named, such as most elements' outer s, or in no orbital, as between the atoms. Most metals' empty p shells aren't projected on, so their neighbours' counts and shares take in part of that weight.", "These states are calculated without spin–orbit coupling, which would split Bi 6p.", "The remaining notes are on the crystal's structure and ground state.", "Without spin–orbit coupling, the gap in r²SCAN+rVV10 of a compound of Pb, Bi or Po can be far wider than the real one, as it is in PbTe and Bi₂Te₃.", "With spin–orbit coupling a gap in r²SCAN+rVV10 is usually too narrow, so it needn't be nearer the real one than the gap without."], "caution": "The crystal's structure or ground state is in some doubt; see the notes after the results.", "values": {"filled_shells": {"Bi 6s": {"electrons_per_atom": 2.0, "centre_eV": -8.64, "lower_mark_eV": -12.7, "upper_mark_eV": -1.0}, "Bi 6p": {"electrons_per_atom": 1.8, "centre_eV": null, "lower_mark_eV": null, "upper_mark_eV": -2.8}, "Cl 3p": {"electrons_per_atom": 5.6, "centre_eV": -1.46, "lower_mark_eV": -2.9, "upper_mark_eV": -0.7}}, "shares_within_0.3_eV_of_the_valence_band_top_percent": {"Cl 3p": 84, "Bi 6s": 14, "the rest": 1}, "shares_within_0.3_eV_of_the_conduction_band_bottom_percent": {"Bi 6p": 63, "Cl 3p": 21, "the rest": 15}, "shares_of_the_highest_filled_state_percent": {"Cl 3p": 84, "Bi 6s": 15, "the rest": 1}, "shares_of_the_lowest_empty_state_percent": {"Bi 6p": 62, "Cl 3p": 18, "the rest": 20}}, "structure": {"cell": {"a": 6.973, "c": 19.051}, "sites": [["Na", "3a", 0, 0, 0], ["Na", "6c", 0, 0, 0.3076], ["Bi", "3b", 0, 0, 0.5], ["Cl", "18f", 0.0197, 0.3164, 0.5876]], "relaxed_in": "r²SCAN+rVV10", "starting_structure": "a calculated one, made by putting other elements into a structure from the Materials Project or the Crystallography Open Database and relaxing it with the learned potential PET-OMat"}, "ground_state": {"method": "r²SCAN+rVV10", "program": "our DFT code", "energy_above_hull_meV_per_atom": 20, "magnetic_order": "none"}, "notes_on_the_results": {"notes": ["Part of Bi 6p lies far down, among the s bands, which pull its lower mark down to −13.8 eV, and can pull its centre too, which comes out at −4.49 eV, so neither is given as a value.", "The remaining notes are on the crystal's structure and ground state.", "Another structure of this formula, one built by analogy with a form of Na₃GdI₆, in space group C2, lies 11 meV per atom below the crystal."]}, "run_times": {"this_property": ["Our DFT code, r²SCAN+rVV10 single point with density of states (10 atoms, 5×5×5 k-mesh, 10×10×10 k-mesh for the density of states): 17 s on 16 vCPUs (Intel Xeon)."]}}